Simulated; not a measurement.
{"formula": "InTa6Cl18", "space_group": "R-3", "property": "relaxed structure and formation energy", "method": {"name": "r²SCAN", "program": "dft", "known_error": "On oxides and halides in our tests, it missed measured formation enthalpies by 0.07 eV per atom and volumes by 1% on average. Its competing phases and elements may have used any of our builds. Put on one zero, their energies agreed within 0.13 meV per atom in nine of ten, but about one magnetic run in fifty ended in another state."}, "notes": ["A learned potential took the relaxation's first steps, and DFT finished it. No distortion of lower symmetry was looked for, except any that an order of spins or orbitals brings, so the crystal may be unstable against one.", "The values with spin–orbit coupling rest on a further run, with no atom moved and the spins started along c. All the others leave it out.", "In our tests the cohesive energies of 22 transition metals missed by 0.4 eV per atom on average, and a compound carries its elements' errors in proportion.", "A label such as Cl1 counts that element's sites, in the structure's order.", "The formation energy is relative to tetragonal In, bcc Ta and Cl₂ molecules.", "Our list of phases has no other structure of this formula, so none was compared.", "Its gap is called direct or indirect in the zone of the magnetic cell, which is twice as large as the crystal's primitive cell and folds its bands.", "r²SCAN can choose the wrong magnetic order, or give one to a crystal that really has none."], "caution": "Some of these results are doubtful; see the notes after them.", "structure": {"cell": {"a": 9.3, "c": 25.055}, "sites": [["In", "3a", 0, 0, 0], ["Ta", "18f", 0.0461, 0.1991, 0.5475], ["Cl", "18f", 0.024, 0.2367, 0.9417], ["Cl", "18f", 0.0493, 0.2522, 0.1676], ["Cl", "18f", 0.0531, 0.2338, 0.3889]], "relaxed_in": "r²SCAN", "before_relaxation": {"source": "a guess, made by putting other elements into another crystal's structure, and relaxing or resizing it with learned potentials", "space_group": "R-3", "cell": {"a": 9.289, "c": 24.943}, "sites": [["In", "3a", 0, 0, 0], ["Ta", "18f", 0.046, 0.199, 0.5476], ["Cl", "18f", 0.0266, 0.2375, 0.9416], ["Cl", "18f", 0.0488, 0.2518, 0.1675], ["Cl", "18f", 0.0529, 0.234, 0.3884]]}}, "values": {"formation_energy_eV_per_atom": -1.52, "energy_above_hull_meV_per_atom": 2, "cohesive_energy_eV_per_atom": 4.46, "band_gap_eV": 0.28, "gap_is_direct": false, "least_direct_gap_eV": 0.31, "density_g_per_cm3": 4.88, "volume_Å3_per_atom": 25.02, "magnetic_order": "antiferromagnetic", "kind_of_order_is_decided_in_this_method": true, "net_moment_μB_per_formula_unit": 0.0, "formation_energy_with_spin_orbit_eV_per_atom": -1.516, "band_gap_with_spin_orbit_eV": 0.28, "dimensions_of_bonding": 3, "is_polar": false, "nearest_neighbours_Å": {"Ta–Cl": 2.43, "In–Cl": 2.56}, "neighbours": {"In": "6 Cl at 2.56 Å [InCl₆ octahedron]", "Ta": "5 Cl (1 at 2.43, 3 at 2.44 and 1 at 2.65 Å) and 4 Ta at 2.91 Å", "Cl1": "1 In at 2.56 Å and 1 Ta at 2.65 Å (In–Cl–Ta 136°)", "Cl2": "2 Ta at 2.44 Å (73° apart)", "Cl3": "2 Ta at 2.43 and 2.44 Å (73° apart)"}, "lowest_mixture_of_other_formulas": [{"formula": "Ta2Cl5", "space_group": "Ia-3d", "share_of_atoms": 0.84, "formation_energy_eV_per_atom": -1.546, "structure_is_from": "the Materials Project"}, {"formula": "InCl3", "space_group": "C2/m", "share_of_atoms": 0.16, "formation_energy_eV_per_atom": -1.399, "structure_is_by_analogy": true}], "energy_above_that_mixture_meV_per_atom": 2}, "notes_on_the_results": {"notes": ["The hull is built from a list of measured and predicted phases of these elements, in the same method. Most of those were relaxed by a learned potential and then loosely by DFT, which in a few left the potential's cell as it was. Unlike the crystal, the competing phases and elements weren't searched for opposed orders of spins that no one atom holds, which could lower some of them.", "Through its 6 Cl, In shares corners with 6 Ta. Through its 5 Cl, Ta shares corners with 1 In and 4 Ta (Ta–Cl–Ta 73°).", "The relaxed crystal is itself among the listed phases, one built by analogy with a form of LuNb₆Cl₁₈.", "Each spin is spread over several atoms or lies between them. The spin density's absolute value adds up to 1.15 μB per formula unit, and the moments within atomic spheres, without their signs, to 0.57. The state that counts as parallel spins has a net moment of 1.00 μB per formula unit.", "Spin–orbit coupling changes the gap by at most a third, and on average narrows the direct gaps by under a third of the least one, so the bands are taken not to be inverted by it. Its band edges weren't searched for again with spin–orbit coupling, so its gap with that may be too wide.", "In r²SCAN, a gap as narrow as this crystal's is often half the real one, or less."]}, "run_times": {"relaxation_and_ground_state": ["The learned potential PET-MAD, first guess at the structure, which DFT may not use (25 atoms): 8 s on 4 vCPUs (AMD EPYC).", "r²SCAN single point (25 atoms, 16 k-points, spin-polarised): 26 s on 4 vCPUs (Intel Xeon).", "r²SCAN single point, 5 runs (25 atoms): from 8 s (4×4×4 k-mesh, spin-polarised) to 23 s (162 k-points) on 16 vCPUs, summing to 77 s.", "r²SCAN relaxation (25 atoms, 50 k-points, spin-polarised, 5 steps): 12 s on 16 vCPUs (AMD EPYC).", "r²SCAN single point, 7 runs (spin-polarised): from 24 s (50 atoms, 4 k-points, light settings) to 3.1 min (50 atoms, 32 k-points) on 4 vCPUs (Intel Xeon), summing to 7.7 min.", "r²SCAN single point, 6 runs (50 atoms, spin-polarised): from 84 s (32 k-points) to 4.3 min (98 k-points) on 16 vCPUs (Intel Xeon), summing to 14 min.", "r²SCAN single point with band energies, 2 runs (50 atoms, 32 k-points, spin-polarised): 2.5 min (bands at 48 k-points) and 4.7 min (bands at 33 k-points) on 16 vCPUs (Intel Xeon).", "r²SCAN single point with band energies (50 atoms, 16 k-points, bands at 8 k-points, spin-polarised): 4.1 min on 4 vCPUs (Intel Xeon).", "r²SCAN+SOC single point with band energies (50 atoms, 16 k-points, bands at 8 k-points): 19 min on 16 vCPUs (Intel Xeon).", "Together these used 12 vCPU-hours."]}}